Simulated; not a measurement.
{"formula": "YPO4", "space_group": "I4_1/amd", "property": "point defect", "of": {"defect": "interstitial Li"}, "method": {"name": "HSE06 supercell at one k-point, with the atoms held where r²SCAN left them after a search in PBEsol, and corrected for its size", "program": "VASP 6.6.1, with our DFT code for the band gap and the permittivities, and pydefect 0.10.1 for the correction", "known_error": "This sort of defect wasn't checked systematically, but donors' levels deeper than 0.1 eV were 0.3 eV from measured ones on average, and anion vacancies' 0.5 eV."}, "notes": ["Charges from +1 to −3 were calculated, in a supercell of 72 atoms whose images lie 9.8 Å apart. There, at one mean-value k-point, away from Γ, VASP relaxed twelve defect structures with PBEsol, and then, with r²SCAN, the best at each charge that the defect held. A relaxation stops, often at its first step in the second functional, once it is predicted to gain under 4 meV more in the first or 8 meV in the second, and that gain is counted. One that runs out of steps may have up to 50 meV left. The size correction (after Kumagai and Oba) uses a static permittivity of 8.2 to 9.3 by axis.", "Only its likeliest places were calculated, so a lower one may have been missed. Only the nearest neighbours are listed, so longer bonds may be left out.", "The remaining notes are on the crystal's structure and ground state.", "The gap in r²SCAN is typically 20 to 30% too narrow, by our tests."], "caution": "Some of these results are doubtful; see the notes after them.", "structure": {"origin_choice": 2, "cell": {"a": 6.904, "c": 6.026}, "sites": [["Y", "4a", 0, 0.75, 0.125], ["P", "4b", 0, 0.25, 0.375], ["O", "16h", 0, 0.0754, 0.2157]], "relaxed_in": "r²SCAN", "starting_structure": "a measured one from the Crystallography Open Database"}, "values": {"host_band_gap_eV": 7.82, "stable_charges": [1], "further_charges_may_be_stable": true, "transition_levels": []}, "ground_state": {"method": "r²SCAN", "program": "our DFT code", "energy_above_hull_meV_per_atom": 0, "magnetic_order": "none"}, "notes_on_the_results": {"notes": ["VASP then ran HSE06 on five of the defect's structures and on the perfect cell, with the atoms held. Those are the states that were stable in r²SCAN or might become so, and the hybrid hasn't tested any other charge. The valence-band top is the perfect cell's highest level, moved by r²SCAN's step from its k-point to the true top, and the gap of 7.8 eV is HSE06's by our DFT code.", "The study in r²SCAN has these doubts. A charge more negative than 0 would be unusual for this defect, and isn't counted. Whether a charge more negative than +1 is stable isn't known, since that turns on an energy that this method can't give. The hybrid ran only on its structures, so a level beside a charge of −2 isn't settled here either.", "As the Fermi level rises through the gap, the defect's charge seems to go from +1 to −2, then −3. (+1/−2) isn't settled, and came out 6.53 eV above the valence-band top and 1.29 eV below the conduction-band bottom. It takes more than one electron at once (negative U), and there the charge 0 lies 0.55 eV higher and −1 lies 0.01 eV higher. (−2/−3) isn't settled, and came out 6.76 eV above the valence-band top and 1.06 eV below the conduction-band bottom.", "Counting from the valence-band top, the study from r²SCAN's energies, in the same gap, has (+1/−2) at 6.46 eV; (−2/−3) at 6.74 eV. Not all of that study's levels are settled.", "At a charge of +1, it has 4 O at 1.87 to 1.94 Å. At a charge of −2, with one unpaired electron and 51% of the atoms' spin on one P, it has 3 O at 1.76 to 2.09 Å, and one P atom has moved 1.0 Å away from it. At a charge of −3, it has 6 O at 1.89 to 2.17 Å, and 4 O atoms have moved 0.7 to 0.8 Å off their sites.", "At a charge of −2 or −3 the defect has more electrons than its kind usually holds. The extra electrons may be trapped on the host's atoms beside it, and no run shows whether they would be lower if trapped far away.", "HSE06 often makes so wide a gap too narrow, by a few tenths of an eV or, in the widest, by over 2 eV, so levels may lie further from one edge or both than is given, and one just inside the true gap may be missed.", "The remaining notes are on the crystal's structure and ground state.", "Learned potentials relaxed some other structures of this formula and put them higher, and DFT didn't calculate them, so one may still be lower."]}, "run_times": {"this_property": ["Our DFT code, r²SCAN single point (12 atoms, 4×4×4 k-mesh): 6 s on 4 vCPUs (AMD EPYC).", "Our DFT code, HSE06 single point with band energies (12 atoms, 32 k-points, bands at 3 k-points): 19 s on 16 vCPUs (AMD EPYC).", "Our DFT code, r²SCAN single point with band energies (12 atoms, 5×5×5 k-mesh, bands at 4 k-points): 7 s on 4 vCPUs (AMD EPYC).", "Our DFT code, r²SCAN DFPT Γ-point phonons, permittivity and Born charges with their ground state (12 atoms, 4×4×4 k-mesh, further k-points of its own for the field's response): 24 s on 16 vCPUs (Intel Xeon).", "pydefect, finite-size charge corrections, 17 runs: 2 to 3 s each on 4 vCPUs (AMD EPYC), summing to 38 s.", "Its runs, timed or not, include those on the perfect crystal, and the semilocal search for the defect's structures."]}}